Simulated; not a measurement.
{"material": "amorphous Si₂₅Ge₂₂Sb₂₂Te₃₁", "family": "selector and phase-change alloys", "design": {"base": "Sb", "second": "Te", "second_percent": 31, "third": "Ge", "third_percent": 22, "fourth": "Si", "fourth_percent": 25}, "nominal_atomic_percent": {"Ge": 22.0, "Sb": 22.0, "Si": 25.0, "Te": 31.0}, "method": "A learned potential (a NEP) cooled 6 melts of about 100 atoms (starting temperature 1200 K) at 0.7 K/ps, under 0.3 GPa, and another, PET-MAD, annealed them. r²SCAN+rVV10 then relaxed each glass's atoms and volume at 0 K. The melts were cooled under a load, which was chosen to bring six trial glasses near their measured densities. So fast a quench leaves more disorder than a real glass has, and the composition may really crystallise or unmix. The cells were relaxed in r²SCAN+rVV10 at one k-point, without spin, first by VASP and then more tightly by our DFT code, which moved a cell's atoms by up to 0.09 Å. The density, the neighbours, the spectrum and HSE06's levels are our DFT code's, of the cells as it left them. The moduli, the formation energy and any dielectric constant are VASP's, of the cells as VASP had left them. A cell counts as relaxed if no force is over 0.15 eV/Å. A learned potential proposes how the ions follow a strain or a field, and directions in which it slides are pinned. That can leave one cell's modulus a fifth too high. The moduli are Voigt's averages, an upper bound. Neighbours are counted within 0.4 Å of the sum of their covalent radii but not across four-membered rings, and their means are over the atoms. The mean bond length averages each kind of bond's median. The formation energy is from the elements' crystals and molecules, whose runs had their own cutoff and k-meshes, with no correction. The electrons' responses are plain r²SCAN's. The spectrum is our DFT code's, of independent electrons on a 2×2×2 mesh, with the empty bands raised by HSE06's shift. Tauc's line is fitted where α is 100,000 to 400,000 per cm. The index is at 1550 nm, from that spectrum alone. The index leaves out the defects' absorption, below the Tauc gap or under 0.25 eV in r²SCAN. A nearly gapless cell's index can be a fifth from the others'. In plain r²SCAN the mean gap of the cells is 0.42 eV at Γ, but 0.24 eV on the spectrum's mesh, so a gap at Γ can overstate a cell's band gap.", "check_against_measurements": {"summary": "Against measurements on chalcogenide films and glasses, this method's mean error, and its root-mean-square error in a change, were: density 3% low and 4% (32 cases, and 1 with no value); Young's modulus 14% low and 20% (32 cases); index 7% high and 11% (18 cases); dielectric constant κ 4% high and 24% (8 cases, and 2 with no value); Tauc gap 22% low and 29% (27 cases). Over amorphous materials of all sorts, they were 1% high and 2% for 50 bond lengths, and 1% high and 13% for 53 coordination numbers. Between like materials the Tauc gap did no better than predicting no change. There were too few cases to judge dielectric constant κ. No formation energy or thermal conductivity was compared. The check didn't have our DFT code's relaxation, spectra and levels, so the errors with those are untested.", "properties": {"density": {"bar": "met", "least_change_taken_as_resolved": "10%"}, "Young's modulus": {"bar": "missed, with an error in a change of 20%, against a bar of 13% and 44% for predicting no change", "least_change_taken_as_resolved": "22%"}, "refractive index": {"bar": "missed, with an error in a change of 11%, against a bar of 3.5% and 22% for predicting no change", "least_change_taken_as_resolved": "13%"}, "mean bond length": {"bar": "missed, with an error in a change of 2.7% among films, against a bar of 2% and 22% for predicting no change", "least_change_taken_as_resolved": "4%"}, "mean coordination number": {"bar": "missed, with an error in a change of 13% (15% among films), against a bar of 10% and 69% for predicting no change", "least_change_taken_as_resolved": "17%"}}, "failed": {"Tauc gap, between like materials": "an error in a change of 29%, against a bar of 9% and 24% for predicting no change"}}, "density_g_per_cm3": {"mean": 4.975, "standard_error": 0.028, "cells": 6}, "youngs_modulus_gpa": null, "refractive_index": {"mean": 4.482, "standard_error": 0.119, "cells": 6}, "tauc_gap_ev": {"mean": 0.542, "standard_error": 0.048, "cells": 6}, "mean_coordination": {"mean": 3.2, "standard_error": 0.019, "cells": 6}, "mean_bond_length_angstrom": {"mean": 2.604, "standard_error": 0.003, "cells": 6}, "formation_energy_ev_per_atom": {"mean": 0.11, "standard_error": 0.004, "cells": 6}, "reuss_lower_bound_on_youngs_modulus_gpa": null, "neighbours": {"Ge": {"Ge": {"number": 0.864, "median_distance_angstrom": 2.483}, "Sb": {"number": 0.894, "median_distance_angstrom": 2.699}, "Si": {"number": 0.902, "median_distance_angstrom": 2.425}, "Te": {"number": 1.121, "median_distance_angstrom": 2.677}}, "Sb": {"Ge": {"number": 0.894, "median_distance_angstrom": 2.699}, "Sb": {"number": 0.924, "median_distance_angstrom": 2.922}, "Si": {"number": 0.667, "median_distance_angstrom": 2.62}, "Te": {"number": 0.667, "median_distance_angstrom": 2.869}}, "Si": {"Ge": {"number": 0.793, "median_distance_angstrom": 2.425}, "Sb": {"number": 0.587, "median_distance_angstrom": 2.62}, "Si": {"number": 1.507, "median_distance_angstrom": 2.357}, "Te": {"number": 1.12, "median_distance_angstrom": 2.542}}, "Te": {"Ge": {"number": 0.796, "median_distance_angstrom": 2.677}, "Sb": {"number": 0.473, "median_distance_angstrom": 2.869}, "Si": {"number": 0.903, "median_distance_angstrom": 2.542}}}, "spectrum": {"note": "Near and below the gap it includes the defect states that so fast a quench leaves. There one cell's transition can dominate, and so coarse a mesh can exaggerate it. Points that those lowest transitions dominate are left out.", "photon_energy_ev": [1.0, 1.5, 2.0, 2.5, 3.0, 3.5], "epsilon_2": [6.991, 10.367, 12.858, 15.0, 16.708, 16.891]}, "each_cells_hse06_gap_between_levels_at_gamma_ev": [0.662, 0.603, 0.509, 0.536, 0.701, 0.698], "hse06_shift_of_the_spectrum_ev": 0.261, "each_cells_refractive_index": [4.429, 4.956, 4.106, 4.491, 4.564, 4.312], "notes_on_the_results": {"why_null": "Values of youngs_modulus_gpa and reuss_lower_bound_on_youngs_modulus_gpa that aren't known to be sound are left out.", "remarks": ["Cell 2 gave no response to a field. As VASP had left it, its ε∞ was very uneven or far too large, as a level in the gap can make it, and is left out.", "Cell 3 gave no response to a field. As VASP had left it, its ε∞ was very uneven or far too large, as a level in the gap can make it, and is left out.", "Cell 4 gave no response to a field. As VASP had left it, its gap in r²SCAN is under 0.25 eV, which is too narrow for a finite field.", "HSE06's highest filled and lowest empty levels at Γ may be a defect's.", "HSE06's shift is how much further apart it puts the six levels on each side of the gap, on average, than r²SCAN does.", "Tauc's line is fitted to the cells' mean r²SCAN spectrum of independent electrons, raised by HSE06's shift, where α is 100,000 to 400,000 cm⁻¹.", "The cells that have a spectrum have a mean density of 4.975 g/cm³.", "These cells' mean spectrum absorbs at the index's wavelength (α is about 60,000 cm⁻¹), so that figure is the real part."]}, "run_times": ["melt and quench on a learned NEP in LAMMPS, and an anneal on PET-MAD-S 1.6, 6 runs (100 atoms): 1,041 to 1,417 s each on 4 vCPUs (AMD EPYC).", "r²SCAN+rVV10 relaxation in our DFT code, 6 runs (100 atoms): 47 to 60 s each on 8 vCPUs (AMD EPYC).", "r²SCAN optical spectrum and HSE06 levels in our DFT code, 6 runs (100 atoms): 100 to 241 s each on 16 vCPUs (AMD EPYC, Intel Xeon)."]}